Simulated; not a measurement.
{"title": "On amorphous SiO₂ with 1.4 free OH per nm², CH₃COCl hands one Cl to one Si atom, while the rest of it bonds to an O atom", "sort": "barrier of a ligand's transfer to an oxide", "process": "A model of a step in thermal atomic layer etching. Materials and reagents are varied systematically, so this pair needn't be a known or workable etch.", "equation": "O* + CH₃COCl → O–CO(CH₃)* + Cl*", "notation": "A star marks what is bound to the surface. Each gas is the one written molecule, though some would condense or form dimers, as those of Al and Ga do strongly.", "surface": "amorphous SiO₂ with 1.4 free OH per nm². The reacting atom is one of the top Si atoms, chosen for its low coordination. It starts with 4 O as neighbours. Only paths that hand the ligand to that atom were searched.", "series": [{"series": "On oxides, CH₃COCl hands one Cl to a metal atom, while the rest of it bonds to an O atom", "what_changes": "the surface", "here": "amorphous SiO₂ with 1.4 free OH per nm²"}, {"series": "On amorphous SiO₂ with 1.4 free OH per nm², a reagent hands one Cl to one Si atom, while the rest of it bonds to an O atom", "what_changes": "the reagent", "here": "CH₃COCl"}, {"series": "On amorphous SiO₂ with 1.4 free OH per nm², a compound of C hands one Cl to one Si atom, while the rest of it bonds to an O atom", "what_changes": "the ligands that stay", "here": "CH₃COCl"}], "method": {"slab": "The slab was cut from a glass that the learned potential PET-MAD-S 1.6 quenched from the melt, and that r²SCAN+rVV10 relaxed to zero stress. Its lower part is held, and the cut bonds there are capped with H or OH. That potential chose which silanols to condense, and annealed the top, and r²SCAN+rVV10 then chose among several forms. For this record DFT relaxed all but the 34 held atoms of the slab's 95 (Si₂₉H₈O₅₈), in a periodic cell of 12.05 by 12.04 Å at 91° (1.45 nm²) that is 25 Å high.", "dft": "Plane-wave PAW DFT, with a cutoff of 540 eV (around which the plane waves fade out), the Γ point alone, Gaussian smearing of 0.02 eV and a dipole correction. Each gas is one molecule in a box, at the same cutoff. Structures were converged on r²SCAN+rVV10's own forces, to 0.03 eV/Å unless a doubt says otherwise, by our optimiser, in which a learned potential only chooses the next point. Each energy is then a single point with a search for lower electronic states, magnetic ones included. The values in HSE06-D3(BJ), rev-vdW-DF2, RPBE and ωB97M-V are such single points on r²SCAN+rVV10's structures, and not those methods' own minima or saddles. RPBE has no dispersion term, so can put a state that dispersion binds, as it does a large adsorbed molecule, far too high.", "search": "Paths were searched with the potential PET-MAD (PET-MAD-S 1.6, learned from r²SCAN without spin), with D3(BJ) added. From 4 choices of reacting atoms it relaxed 224 poses with the bonds half made, tried to climb from 33 of them to saddles, and drove the bonds from 20 other starts, and found 22 paths, repeats included. The choices were of these sorts: C goes to a terminal O of the same Si atom; C goes to a bridging O of the same Si atom. 7 of the lowest paths were then tried in DFT. The record gives one that runs downhill from the gas if there is one, and otherwise the lowest, preferring those without side reactions. Each saddle has a negative curvature in DFT, and was followed down on both sides. A lower path, or another reaction altogether, may exist. Any barrier between the gas and the path's start wasn't searched for in DFT.", "zero_point_terms": "They are harmonic, from the vibrations of 14 atoms at and around the reacting bonds, with all the others held.", "warnings": "The optimiser's points go through the program's interface for dynamics, which can warn of a trajectory's energy whenever the search jumps to an unrelated structure. A real change of electronic state at a given structure shows against its single point, and is then listed as a doubt."}, "known_errors": ["This sort of step hasn't been checked against measurements on surfaces.", "A search with twice the effort and another seed led DFT to a highest saddle or a product over 0.1 eV lower in 8 of 28 repeated cases (by up to 1.19 eV), and to another sort of outcome in 3. On bare oxides alone, it found a lower one in 4 of 7. A finer k-mesh changed 14 cases' energies by 0.003 eV on average (0.4% of their mean size), and by at most 0.01.", "Molecules and crystals passed our check of the changes between like cases, against measured or tabulated enthalpies, which include the vibrations that these energies lack. r²SCAN+rVV10's mean errors, with their shares of the enthalpies' mean size, were 0.17 eV (5%) for 19 sublimations of halides, 0.10 eV (9%) for 13 gaseous dimers and adducts, 0.31 eV (33%) for 9 gas reactions that each exchange two to four F for Cl (half of it from InF₃ alone) and 0.33 eV (35%) for 4 reactions that form gaseous acetylacetonates. In the first two groups its values mostly lie above the enthalpies. On r²SCAN+rVV10's structures the four shares were 4, 8, 50 and 52% in HSE06-D3(BJ); 11, 10, 39 and 46% in rev-vdW-DF2; 43, 42, 41 and 53% in RPBE; 4, 5, 35 and 24% in ωB97M-V.", "Energies are electronic ones, extrapolated to no smearing, with no zero-point, thermal or entropy terms and no spin–orbit coupling. They hold for this slab and coverage, and the slab's size wasn't varied for this case.", "Products in which the halogen has also taken the site of one of the surface's O weren't sought, so the series leave out the few that turned up. "], "doubts": ["This is one patch of 1.5 nm² of one glass, whose sites differ from each other and from other patches'. It has strained small rings, and hollows about 5 Å deep. Its two silanols are a vicinal pair, with no hydrogen bond. One top Si is strongly flattened, and may be unusually reactive.", "The reacting Si is in a strained three-membered ring, so it's probably more reactive than most of a silica surface.", "Some of these results are doubtful; see the notes after them."], "reacting_bonds": {"site_and_mechanism": "C goes to a bridging O of the same Si atom", "bonds_to_form": ["Cl98–Si79", "C96–O80"], "bonds_to_break": ["C96–Cl98"], "bonds_free_to_break_or_stay": ["O80–Si79"]}, "outcome": "One saddle was found on the path.", "values": [{"quantity": "barrier", "definition": "The energy of the saddle less that of the adsorbed complex. The path itself starts 0.52 eV above the latter, and no barrier between those two was calculated.", "eV": {"r²SCAN+rVV10": 1.69, "HSE06-D3(BJ)": 1.85, "rev-vdW-DF2": 1.63, "RPBE": 1.79, "ωB97M-V": 1.89}, "agreement": "The slab's 4 methods with dispersion span 0.26 eV, or 15% of r²SCAN+rVV10's value.", "zero_point_term_to_add_eV": {"r²SCAN+rVV10": -0.03}}, {"quantity": "saddle's energy from the gas", "definition": "The energy of the saddle less that of the reactants apart. It's negative where the saddle lies below the gas's level.", "eV": {"r²SCAN+rVV10": 0.73, "HSE06-D3(BJ)": 0.91, "rev-vdW-DF2": 0.8, "RPBE": 1.67, "ωB97M-V": 0.92}, "agreement": "The slab's 4 methods with dispersion agree on the sign, and span 0.19 eV, or 26% of r²SCAN+rVV10's value. RPBE, without dispersion, has the same sign as r²SCAN+rVV10.", "zero_point_term_to_add_eV": {"r²SCAN+rVV10": 0.03}}, {"quantity": "reverse barrier", "definition": "The energy of the saddle less that of the path's end.", "eV": {"r²SCAN+rVV10": 2.29, "HSE06-D3(BJ)": 2.54, "rev-vdW-DF2": 2.02, "RPBE": 2.06, "ωB97M-V": 2.52}, "agreement": "The slab's 4 methods with dispersion span 0.52 eV, or 23% of r²SCAN+rVV10's value.", "zero_point_term_to_add_eV": {"r²SCAN+rVV10": -0.03}}, {"quantity": "adsorption energy", "definition": "The energy of the adsorbed complex less that of the reactants apart. It's negative where the gas binds, before it reacts. Only places near the reacting sites were searched.", "eV": {"r²SCAN+rVV10": -0.96, "HSE06-D3(BJ)": -0.94, "rev-vdW-DF2": -0.84, "RPBE": -0.12, "ωB97M-V": -0.97}, "agreement": "The slab's 4 methods with dispersion agree on the sign, and span 0.13 eV, or 14% of r²SCAN+rVV10's value. RPBE, without dispersion, has the same sign as r²SCAN+rVV10.", "zero_point_term_to_add_eV": {"r²SCAN+rVV10": 0.06}}, {"quantity": "reaction energy", "definition": "The energy of the path's end less that of the reactants apart. It's negative where the step releases energy. The product is the minimum in which this path ends, and may not be the lowest.", "eV": {"r²SCAN+rVV10": -1.56, "HSE06-D3(BJ)": -1.62, "rev-vdW-DF2": -1.23, "RPBE": -0.39, "ωB97M-V": -1.61}, "agreement": "The slab's 4 methods with dispersion agree on the sign, and span 0.39 eV, or 25% of r²SCAN+rVV10's value. RPBE, without dispersion, has the same sign as r²SCAN+rVV10.", "zero_point_term_to_add_eV": {"r²SCAN+rVV10": 0.07}}, {"quantity": "reaction energy to the lowest product found", "definition": "The same equation's energy, to the lowest product of a separate search over sites and conformers, which a learned potential proposed and DFT relaxed. No path to that product was calculated. This case's series take this value. Its route or site: C goes to a bridging O of the same Si atom. In it Si79 is bonded to O70, O94, O68 and Cl98; O80 is bonded to C96 and Si75; C96 is bonded to O97, O80 and C99; Cl98 is bonded to Si79.", "eV": {"r²SCAN+rVV10": -1.72, "HSE06-D3(BJ)": -1.77, "rev-vdW-DF2": -1.38, "RPBE": -0.48, "ωB97M-V": -1.75}, "agreement": "The slab's 4 methods with dispersion agree on the sign, and span 0.39 eV, or 23% of r²SCAN+rVV10's value. RPBE, without dispersion, has the same sign as r²SCAN+rVV10."}], "rate_constants": {"about": "log₁₀ of rates in s⁻¹ over one saddle at one site, by harmonic transition-state theory. Each takes its method's energies, and r²SCAN+rVV10's quantum vibrations of the atoms that the zero-point terms cover, with those under 50 cm⁻¹ raised to that. The spread is that of the methods with dispersion. It isn't the whole error, since tunnelling, other paths, anharmonic motion and the other atoms' entropy are left out. None is given where a barrier is too low for the theory, or from a molecule that the method binds by under 3kT. They haven't been checked against measurements, and aren't rates of growth or etching.", "tables": [{"of": "From the gas over the saddle. It's for a free site and an ideal gas at 1 Torr, and holds while adsorbed molecules mostly desorb again. None is given where they would mostly fill the site.", "rates": [{"celsius": 150, "log10_per_second": {"r²SCAN+rVV10": -9.5, "HSE06-D3(BJ)": -11.6, "rev-vdW-DF2": -10.2, "RPBE": -20.7, "ωB97M-V": -11.7}, "spread_in_decades": 2.2}, {"celsius": 250, "log10_per_second": {"r²SCAN+rVV10": -7.7, "HSE06-D3(BJ)": -9.4, "rev-vdW-DF2": -8.2, "RPBE": -16.7, "ωB97M-V": -9.4}, "spread_in_decades": 1.7}, {"celsius": 350, "log10_per_second": {"r²SCAN+rVV10": -6.4, "HSE06-D3(BJ)": -7.8, "rev-vdW-DF2": -6.9, "RPBE": -14.0, "ωB97M-V": -7.9}, "spread_in_decades": 1.5}]}, {"of": "From the adsorbed complex over the saddle. The molecule can desorb instead, so this doesn't rank gases by how readily they react.", "rates": [{"celsius": 150, "log10_per_second": {"r²SCAN+rVV10": -7.1, "HSE06-D3(BJ)": -9.0, "rev-vdW-DF2": -6.4, "RPBE": null, "ωB97M-V": -9.4}, "spread_in_decades": 3.0}, {"celsius": 250, "log10_per_second": {"r²SCAN+rVV10": -3.2, "HSE06-D3(BJ)": -4.7, "rev-vdW-DF2": -2.6, "RPBE": null, "ωB97M-V": -5.1}, "spread_in_decades": 2.5}, {"celsius": 350, "log10_per_second": {"r²SCAN+rVV10": -0.6, "HSE06-D3(BJ)": -1.9, "rev-vdW-DF2": -0.1, "RPBE": null, "ωB97M-V": -2.2}, "spread_in_decades": 2.1}]}, {"of": "Backwards from the path's end over the saddle.", "rates": [{"celsius": 150, "log10_per_second": {"r²SCAN+rVV10": -14.9, "HSE06-D3(BJ)": -17.8, "rev-vdW-DF2": -11.7, "RPBE": -12.2, "ωB97M-V": -17.7}, "spread_in_decades": 6.1}, {"celsius": 250, "log10_per_second": {"r²SCAN+rVV10": -9.7, "HSE06-D3(BJ)": -12.1, "rev-vdW-DF2": -7.2, "RPBE": -7.5, "ωB97M-V": -12.0}, "spread_in_decades": 4.9}, {"celsius": 350, "log10_per_second": {"r²SCAN+rVV10": -6.2, "HSE06-D3(BJ)": -8.2, "rev-vdW-DF2": -4.1, "RPBE": -4.4, "ωB97M-V": -8.1}, "spread_in_decades": 4.1}]}]}, "states": {"about": "All of these are r²SCAN+rVV10's, unless a key names another method. An atom's number is its place in the cell, and a bonded neighbour is any atom within about 1.3 times the sum of the covalent radii, which at a saddle can be a mere contact. Energies count from the surface before the step, with any arriving gas far away. An imaginary wavenumber is from DFT's curvature along a direction that the optimiser's model gave, so its size is a lower limit. Stiff vibrations are the harmonic ones above 1300 cm⁻¹, of the atoms around the reacting bonds alone. A slab's gap and edges are those of the whole thin slab at its k-points, surface states and underside included, so they aren't the material's own. Where a molecule has no bound empty level, its LUMO is a state of its box. The dipole is the whole cell's, and is positive where its positive end is on top.", "in_order": [{"state": "the surface before the step", "is": "a minimum", "lengths_Å": {"O80–Si79": 1.67}, "stiff_vibrations_per_cm": [3892], "bonded_neighbours_Å": {"Si79": "O94 1.62, O70 1.62, O68 1.65, O80 1.67", "O80": "Si75 1.67, Si79 1.67"}, "bader_charges_e": {"Si79": 3.34, "O80": -1.67}, "gap_eV": {"r²SCAN+rVV10": 5.78, "HSE06-D3(BJ)": 6.88}, "band_edges_from_the_vacuum_eV": {"r²SCAN+rVV10": {"highest_filled": -7.85, "lowest_empty": -2.07}, "HSE06-D3(BJ)": {"highest_filled": -8.77, "lowest_empty": -1.89}}, "dipole_e_Å": -0.31}, {"state": "the arriving gas", "is": "a molecule of C₂H₃OCl", "lengths_Å": {"C96–Cl98": 1.81}, "stiff_vibrations_per_cm": [1376, 1458, 1460, 1877, 3052, 3125, 3157], "bonded_neighbours_Å": {"C96": "O97 1.18, C99 1.49, Cl98 1.81", "Cl98": "C96 1.81"}, "bader_charges_e": {"C96": 1.24, "Cl98": -0.28}, "homo_lumo_gap_eV": {"r²SCAN+rVV10": 5.43, "HSE06-D3(BJ)": 6.7}}, {"state": "the adsorbed complex", "is": "a minimum off the path, the lowest that was found with the gas whole, which may lie at another site", "energy_eV": -0.96, "lengths_Å": {"C96–Cl98": 1.73, "O97–Si71": 1.87, "C96–Si71": 2.81}, "stiff_vibrations_per_cm": [1371, 1421, 1454, 1666, 2984, 3097, 3168, 3862], "bonded_neighbours_Å": {"Si71": "O65 1.69, O78 1.71, O66 1.73, O90 1.74, O97 1.87", "C96": "O97 1.23, C99 1.47, Cl98 1.73", "O97": "C96 1.23, Si71 1.87", "Cl98": "C96 1.73"}, "bader_charges_e": {"Si71": 3.34, "C96": 1.11, "O97": -1.29, "Cl98": -0.14, "sum over the atoms from the gas": 0.02}, "gap_eV": {"r²SCAN+rVV10": 3.21, "HSE06-D3(BJ)": 4.55}, "dipole_e_Å": 0.29, "other_bonds_since_the_reactants": "Si71–O97 formed"}, {"state": "the path's start", "is": "a minimum", "energy_eV": -0.44, "lengths_Å": {"Cl98–Si79": 4.57, "C96–O80": 3.04, "C96–Cl98": 1.85, "O80–Si79": 1.66}}, {"state": "the saddle", "is": "a saddle", "energy_eV": 0.73, "lengths_Å": {"Cl98–Si79": 2.38, "C96–O80": 2.05, "C96–Cl98": 2.18, "O80–Si79": 1.83}, "angles_deg": {"C96–Cl98–Si79": 88, "O80–Si79–Cl98": 77, "Cl98–C96–O80": 78, "Si79–O80–C96": 110}, "imaginary_wavenumber_per_cm": 198, "stiff_vibrations_per_cm": [1387, 1446, 1470, 2007, 3042, 3122, 3173, 3835], "bonded_neighbours_Å": {"Si79": "O94 1.64, O68 1.66, O70 1.68, O80 1.83, Cl98 2.38", "O80": "Si75 1.65, Si79 1.83", "C96": "O97 1.16, C99 1.47, Cl98 2.18", "Cl98": "C96 2.18, Si79 2.38"}, "bader_charges_e": {"Si79": 3.28, "O80": -1.54, "C96": 1.29, "Cl98": -0.53, "sum over the atoms from the gas": -0.07}, "gap_eV": {"r²SCAN+rVV10": 4.86, "HSE06-D3(BJ)": 6.07}, "dipole_e_Å": 0.19}, {"state": "the path's end", "is": "a minimum", "energy_eV": -1.56, "lengths_Å": {"Cl98–Si79": 2.07, "C96–O80": 1.36, "C96–Cl98": 3.34, "O80–Si79": 3.47}, "stiff_vibrations_per_cm": [1382, 1466, 1473, 1782, 3042, 3111, 3166, 3884], "bonded_neighbours_Å": {"Si79": "O70 1.61, O94 1.61, O68 1.62, Cl98 2.07", "O80": "C96 1.36, Si75 1.65", "C96": "O97 1.20, O80 1.36, C99 1.49", "Cl98": "Si79 2.07"}, "bader_charges_e": {"Si79": 3.28, "O80": -1.41, "C96": 1.65, "Cl98": -0.79, "sum over the atoms from the gas": -0.22}, "gap_eV": {"r²SCAN+rVV10": 5.22, "HSE06-D3(BJ)": 6.35}, "dipole_e_Å": -0.1}]}, "structures": {"about": "Positions in Å of the reacting groups and the atoms that hold them, with the vacuum along +z. The minima and saddles are r²SCAN+rVV10's. The slab is periodic in its plane, so two bonded atoms may be printed a cell apart.", "the path's start": "O68 11.75 6.10 13.33; O70 9.82 6.12 15.11; Si75 13.24 8.58 14.42; Si79 11.42 6.33 14.93; O80 12.13 7.77 15.36; O94 12.18 5.24 15.87; C96 10.37 9.35 17.28; O97 11.18 10.19 17.12; Cl98 8.68 9.59 16.57; C99 10.46 8.07 18.03; H100 10.01 7.26 17.46; H101 11.50 7.86 18.26; H102 9.88 8.18 18.95", "the saddle": "O68 11.81 6.30 13.57; O70 9.80 5.75 14.95; Si75 13.40 8.64 14.42; Si79 11.26 6.56 15.12; O80 12.47 7.87 15.54; O94 11.88 5.64 16.33; C96 11.62 9.20 16.85; O97 11.88 10.28 16.53; Cl98 9.88 8.37 15.83; C99 11.72 8.40 18.08; H100 11.64 7.34 17.88; H101 12.68 8.64 18.53; H102 10.91 8.73 18.74", "the path's end": "O68 11.55 6.09 13.23; O70 9.53 5.11 14.80; Si75 13.38 8.77 14.62; Si79 10.81 6.07 14.67; O80 12.84 8.47 16.15; O94 11.93 5.64 15.75; C96 12.32 9.46 16.92; O97 12.25 10.60 16.53; Cl98 10.02 7.96 15.03; C99 11.86 8.96 18.25; H100 11.06 8.24 18.09; H101 12.68 8.43 18.74; H102 11.51 9.78 18.86"}, "notes_on_the_results": {"doubts": ["The path's start lies 0.52 eV above the adsorbed complex. No path up to it was converged, so a higher saddle may lie there.", "Another proposed path, which might be lower, came to nothing in DFT. The path has a hump, at which no saddle was found.", "In the adsorbed complex, from which the barrier counts, the gas is bonded to Si71 and not to the reacting site. In r²SCAN+rVV10 0.52 eV of that value is its move from there to the path's start."]}, "run_times": ["search for a molecule's low forms with the learned potential OrbMol-v2 (7 atoms): 15 s on 8 vCPUs (AMD EPYC).", "search for the step's paths with the learned potential PET-MAD and D3(BJ) (102 atoms): 4,522 s on 16 vCPUs (AMD EPYC).", "r²SCAN+rVV10 relaxation, with the learned potential PET-MAD choosing the steps, 9 runs (95 to 102 atoms): 37 to 73 s each on 16 vCPUs (AMD EPYC, Intel Xeon).", "r²SCAN+rVV10 single point, with a search for lower electronic states, 12 runs (95 to 102 atoms): 42 to 140 s each on 16 vCPUs (AMD EPYC, AMD EPYC 9755, Intel Xeon, Intel Xeon 6975P-C).", "r²SCAN+rVV10 relaxation of a molecule in the DFT code, with the learned potential PET-MAD choosing the steps (7 atoms): 32 s on 8 vCPUs (AMD EPYC).", "r²SCAN+rVV10 single point of a molecule in the DFT code, with a search for lower electronic states (7 atoms): 34 s on 8 vCPUs (AMD EPYC).", "r²SCAN+rVV10 search for saddles and their ends in the DFT code, with the learned potential PET-MAD choosing the steps (102 atoms): 2,942 s on 16 vCPUs (Intel Xeon).", "search for the lowest product with the learned potential PET-MAD and D3(BJ) (102 atoms): 579 s on 16 vCPUs (AMD EPYC).", "rev-vdW-DF2 single point, with a search for lower electronic states, 2 runs (95 to 102 atoms): 52 to 63 s each on 16 vCPUs (AMD EPYC 9755, Intel Xeon).", "RPBE single point, with a search for lower electronic states, 2 runs (95 to 102 atoms): 34 to 54 s each on 16 vCPUs (AMD EPYC 9755, Intel Xeon).", "HSE06-D3(BJ) single point, with a search for lower electronic states (102 atoms): 21 s on one H100.", "ωB97M-V single point, with a search for lower electronic states (102 atoms): 38 s on one H100.", "rev-vdW-DF2 single point of a molecule in the DFT code, with a search for lower electronic states (7 atoms): 28 s on 8 vCPUs (AMD EPYC).", "RPBE single point of a molecule in the DFT code, with a search for lower electronic states (7 atoms): 12 s on 8 vCPUs (AMD EPYC).", "HSE06-D3(BJ) single point of a molecule in the DFT code, with a search for lower electronic states (7 atoms): 30 s on 8 vCPUs (AMD EPYC).", "ωB97M-V single point of a molecule in the DFT code, with a search for lower electronic states (7 atoms): 135 s on 8 vCPUs (AMD EPYC).", "HSE06-D3(BJ) single point, with a search for lower electronic states (95 atoms): 16 s on one H200.", "ωB97M-V single point, with a search for lower electronic states (95 atoms): 21 s on one H200.", "rev-vdW-DF2 single points on 3 structures in the DFT code, with a search for lower electronic states (102 atoms): 183 s on 16 vCPUs (Intel Xeon Platinum 8488C).", "RPBE single points on 3 structures in the DFT code, with a search for lower electronic states (102 atoms): 169 s on 16 vCPUs (Intel Xeon Platinum 8259CL).", "HSE06-D3(BJ) single points on 3 structures in the DFT code, with a search for lower electronic states (102 atoms): 41 s on one H100.", "ωB97M-V single points on 3 structures in the DFT code, with a search for lower electronic states (102 atoms): 89 s on one H100.", "r²SCAN+rVV10 force constants by finite differences in the DFT code, 4 runs (95 to 102 atoms): 378 to 1,148 s each on 16 vCPUs (AMD EPYC, AMD EPYC 9755).", "r²SCAN+rVV10 force constants by finite differences in the DFT code (7 atoms): 194 s on 8 vCPUs (AMD EPYC)."]}